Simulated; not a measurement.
{"formula": "CrMnFeGa", "space_group": "F-43m", "property": "magnetic ground state among collinear orders", "method": {"name": "r²SCAN", "program": "dft", "known_error": "On metals of V to Ni other than oxides and halides in our tests, it told rightly whether a magnet has a net moment or is an antiferromagnet in 82 of 96, made strong magnets' net moments 14% too large on average, and gave moments to 13 of 22 that have no magnetic order. Its competing phases and elements may have used any of our builds. Put on one zero, their energies agreed within 0.13 meV per atom in nine of ten, but about one magnetic run in fifty ended in another state."}, "notes": ["The moments are spins alone, and a site's is that within a sphere whose radius is about 0.4 of its atom's shortest bond.", "The polarisation is averaged over about 0.1 eV.", "Moments that are too large can reverse the polarisation's sign, as they do in iron.", "r²SCAN puts the magnetic metals Cr, Fe and Co too low in energy beside many of their compounds, so one that has been made can seem unstable, most of all where that element is among its competing phases.", "In our tests r²SCAN made most magnetic metals' net moments too large, a few by over half. A weak moment can be several times too large, and even a large one may not be real."], "caution": "Some of these results are doubtful; see the notes after them.", "values": {"magnetic_order": "ferrimagnetic", "kind_of_order_is_decided_in_this_method": true, "net_moment_μB_per_formula_unit": 0.03, "magnetisation_T": 0.006, "site_moments_μB": {"Cr": -2.96, "Mn": 3.41, "Fe": -0.19}, "spin_polarisation_at_fermi_level_percent": 91, "list_of_orders": [{"order": "the ground state's order (spins opposed in all of the Cr–Mn pairs at 2.53 Å, all of the Fe–Mn pairs at 2.53 Å and none of the Cr–Fe pairs at 2.92 Å)", "energy_meV_per_magnetic_atom": -399}, {"order": "spins opposed in 3/4 of the Cr–Mn pairs at 2.53 Å, 1/4 of the Fe–Mn pairs at 2.53 Å and half of the Cr–Fe pairs at 2.92 Å (2.5 μB on Fe)", "energy_meV_per_magnetic_atom": -227}, {"order": "spins opposed in 3/4 of the Cr–Mn pairs at 2.53 Å, 3/4 of the Fe–Mn pairs at 2.53 Å and half of the Cr–Fe pairs at 2.92 Å (1.2 μB on Fe)", "energy_meV_per_magnetic_atom": -133}, {"order": "parallel spins (0.8 μB on Mn and 2.7 μB on Fe)", "energy_meV_per_magnetic_atom": 0}]}, "structure": {"cell": {"a": 5.895}, "sites": [["Cr", "4a", 0, 0, 0], ["Mn", "4c", 0.25, 0.25, 0.25], ["Fe", "4b", 0.5, 0.5, 0.5], ["Ga", "4d", 0.75, 0.75, 0.75]], "relaxed_in": "r²SCAN", "starting_structure": "a calculated one from the Alexandria database"}, "ground_state": {"method": "r²SCAN", "program": "dft", "energy_above_hull_meV_per_atom": 98}, "notes_on_the_results": {"notes": ["By their coarse meshes of k-points, the list's energies can be several meV off.", "Spins are opposed in all of the Cr–Mn pairs at 2.55 Å.", "This is the lowest state found from 17 collinear starts. The list's distances and energies, per Cr or Mn atom, are from rougher runs with fewer k-points, on the structure relaxed from parallel spins. With the two compared states relaxed and with the full k-points, this state lies 406 meV per Cr or Mn atom below parallel spins. The list leaves out further states, from −119 up.", "It isn't a half-metal: the spin of the negative moments has a gap of 0.58 eV, but the Fermi level lies 0.19 eV below it."]}}